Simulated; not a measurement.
{"formula": "CrNi2Rh", "space_group": "P4/mmm", "property": "optical response and colour of a metal", "method": {"name": "r²SCAN", "program": "dft", "known_error": "In our tests on 21 metals, its reflectance near 633 nm missed the measured one by 4 percentage points in the median, but by 19 to 28 in copper, TiN and AuAl₂, and in an earlier test by 38 in VN."}, "notes": ["The spectrum is that of independent particles, without local fields or spin–orbit coupling. The free electrons' damping isn't calculated, but taken as 0.1 eV. The transitions between bands are smeared by 0.1 eV, and their lifetimes, which would smooth peaks and dips, are left out.", "A reflectance is a flat surface's at normal incidence, and the colour is that of its mirror reflection in daylight. They and ε are means over polarisations. The film is free-standing and has that mean ε, and the sunlight is AM1.5G. The sphere is far smaller than the wavelength, and a value for a range is a mean over photon energy.", "These are the figures of the magnetic order that is given, and can change much with that order. The plasma energy and colour can be far off if the moments are false.", "The lowest plasmon is taken as the first energy at which ε₁ rises through zero with an ε₂ under 2, or under 5 if that zero is sharp. The strongest peak of energy loss can lie far higher. Over 8 eV ε₁ often grazes zero, so the plasmon can be many eV wide, and another zero could have counted. Its energy hasn't been tested against measurement.", "The remaining notes are on the crystal's structure and ground state.", "r²SCAN puts the magnetic metals Cr, Fe and Co too low in energy beside many of their compounds, so one that has been made can seem unstable, most of all where that element is among its competing phases.", "r²SCAN can give a metal moments that are too large, or that the real one lacks, and can choose the wrong order."], "values": {"unscreened_plasma_energy_of_free_electrons_eV": 5.3, "least_unscreened_plasma_energy_over_polarisations_eV": 5.19, "polarisation_of_plasmon_and_onset": "none, as they are those of the mean ε", "lowest_plasmon_eV": 23.22, "interband_onset_eV": null, "reflectance_percent": {"450 nm": 70, "550 nm": 69, "633 nm": 67, "650 nm": 66}, "permittivity_at_633_nm": {"ε1": -1.3, "ε2": 47}, "interband_ε2": {"0.5 eV": 77, "0.75 eV": 45, "1 eV": 39, "1.25 eV": 37, "1.5 eV": 36, "2 eV": 46, "3 eV": 18, "5 eV": 5.6}, "plasmonic_quality_−ε1/ε2_at_633_nm": 0.03, "colour_CIELAB": {"L*": 87, "a*": -1, "b*": -1, "C*": 2}, "sunlight_absorbed_by_an_opaque_piece_percent": 32, "daylight_through_a_10_nm_film_percent": 9, "width_of_hyperbolic_range_eV": 0.0, "absorption_of_a_small_sphere_in_water_um2_per_um3": {"400 to 700 nm": 8.1, "700 to 1350 nm": 3.6}, "mean_interband_ε2_from_800_to_2500_nm": 43}, "structure": {"cell": {"a": 3.61, "c": 3.669}, "sites": [["Cr", "1a", 0, 0, 0], ["Ni", "2e", 0, 0.5, 0.5], ["Rh", "1c", 0.5, 0.5, 0]], "relaxed_in": "r²SCAN", "starting_structure": "a calculated one from the Alexandria database"}, "ground_state": {"method": "r²SCAN", "program": "dft", "energy_above_hull_meV_per_atom": 41, "magnetic_order": "ferrimagnetic"}, "notes_on_the_results": {"notes": ["The free electrons' plasma energy is 5.30 eV (5.2 across c and 5.5 along c). The mean ε₁ first rises through zero at 1.31 eV, but with an ε₂ of 38 that is too damped to count as a plasmon. The lowest zero that is sharp, or has little loss, is the plasmon at 23.22 eV.", "Up to 8 eV, the mean ε₂ of the transitions between bands has a local peak of 47 at 2.0 eV. It is already over 1 at 0.3 eV, the lowest energy that is looked at, so no onset is given. A clear window, in which it stays under 1 just above the plasmon, is looked for only where the plasmon lies under 5 eV.", "At 633 nm, by axis, ε is 2.3 + 49i across c and −8.4 + 42i along c.", "The absorption of a small sphere of it in water has no strong, clear peak between 0.5 and 5 eV, but rises to 96 μm² per μm³ by 5 eV. The sphere's plasmon needs ε₁ near −3.5 and a small ε₂.", "From 1.77 eV to 1.98 eV, ε₁ is negative for one polarisation and positive for another, and that is the widest of several such stretches. But to count as hyperbolic it has to be larger in size than ε₂ in both, and no such range is 0.05 eV wide. Within that stretch it comes nearest at 1.90 eV, where ε is 6.9 + 48i across c and −5.7 + 44i along c."]}, "run_times": {"this_property": ["r²SCAN single point with independent-particle optics (4 atoms, 4,212 k-points, 1,053-point k-mesh for the optics, 73 bands, k·p interpolation between the k-points, spin-polarised): 85 s on 4 vCPUs (AMD EPYC)."]}}